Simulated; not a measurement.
{"reaction": "[WO₃(OH)]⁻ + C₄H₆O₆ ⇌ [WO₂(C₄H₄O₆)(OH)]⁻ + H₂O", "what": "Exchange of hydroxide, oxide or water for C₄H₆O₆, to give W(VI) with 1 × L-tartrate, at a net charge of −1", "ligand": {"name": "L-tartrate", "as_a_neutral_molecule": "C₄H₆O₆", "SMILES_without_its_movable_protons,_and_with_its_donors_numbered": "[O-:2]C(=[O:3])[C@H]([O-:1])[C@@H]([O-:6])C([O-:4])=[O:5]"}, "about": "An equilibrium in water at 25 °C and infinite dilution, of the sort that decides what wet etches, cleans and polishes dissolve and keep in solution. A complex here has one central atom, and is given in its lowest form found, with whatever number of bound waters that has. Ions and ligands are crossed to fill series, so many of these species would really precipitate, polymerise or react further, or form too slowly to be seen, and none of that is considered.", "series": ["Exchange of hydroxide, oxide or water for C₄H₆O₆, to give M(VI) with 1 × L-tartrate, at a net charge of −1", "Exchange of hydroxide, oxide or water for L, with a charge of 0, to give W(VI) with 1 × L, at a net charge of −1", "Exchange of hydroxide, oxide or water for C₄H₆O₆, to give W(VI) with n × L-tartrate, at a net charge of −1", "Exchange of hydroxide, oxide or water for C₄H₆O₆, to give W(VI) with 1 × L-tartrate, at a net charge of q"], "method": {"solvent": "There are two models of the water, both inside a continuum. The fuller one gives each solute 12 explicit outer waters, beyond any that are bound to its centre. The other has no outer waters. The continuum has no hydrogen bonds, and hydrates small or highly charged ions too weakly, so without outer waters a reaction that neutralises charge is often too favourable by many powers of ten.", "structures": "The learned potential OrbMol-v2, with a cheap continuum and corrections from DFT, searched the number of bound waters, the donors, the protons' places, the shape and the conformation. The lowest forms were then relaxed in B3LYP-D4 by PySCF, in C-PCM water with SMD's radii, with def2-SVP on H to F, def2-TZVP on heavier atoms (less the main groups' f functions), and diffuse functions on N, chalcogens and halogens. They were ranked by their free energy in ωB97M-V, the main method, less 8 kJ/mol for each bound water, which is our estimate of its gain from outer waters. The lowest was given outer waters, as were any close second and any likely form with one or two more bound waters, which may last only among outer ones. The lowest of those was then taken, by that method and the potential's vibrations, or by DFT's own where those were in doubt. It's used in every method. The model with no outer waters uses the form from which that cluster was begun, which needn't be its own lowest. Except under its clusters, a species is described below as it is with no outer waters.", "outer_waters": "The learned potential searched about 250 arrangements of the outer waters on that form, and B3LYP-D4 relaxed the whole of the likeliest cluster in which the solute keeps its protons and ligands. Its vibrations are from one-sided differences of DFT's forces, less the potential's estimate of their anharmonic error. A solute X has the chemical potential of X(H₂O)₁₂, less that of (H₂O)₁₂ at a twelfth of the liquid's concentration. One minimum so stands for the liquid's many arrangements. Bound waters may come off as it relaxes, which leaves more than 12 outer ones, and those further ones are subtracted at water's own chemical potential. The solute's conformation isn't searched again among the waters, so it may keep an inner hydrogen bond that they would really open. A free ligand, or an ion with only water's ligands, usually has the mean of two or three independent searches. Any CCSD(T) value with outer waters is ωB97M-V's, plus what CCSD(T) changes in the reaction without them, in which each proton is for this counted as H₃O⁺ less H₂O. There is none if a species has another form among the waters.", "free_energies": "All methods share the terms for nuclear motion: a rigid rotor with B3LYP-D4's unscaled harmonic vibrations, from differences of its forces, with Grimme's free-rotor entropy for modes under about 100 cm⁻¹. Small imaginary wavenumbers, which waters' nearly free turns often give, count as real. The terms include the spin's multiplicity and the symmetry number, which for a complex and its clusters is that of its donors on the nearest ideal polyhedron, halved if it's chiral and its ligand isn't. A linear complex has the whole molecule's, if that is larger. Other forms, conformers and orbital degeneracy aren't counted. Solutes are at 1 mol/L, and water is the pure liquid.", "stand_ins": "So it searched again, with a closed-shell element standing in for the centre, for the forms and outer waters of [WO₃(OH)]⁻, and for the forms and outer waters of [WO₂(C₄H₄O₆)(OH)]⁻. DFT relaxed both results with the real element, and the second was taken if it was clearly lower or a new form.", "energies": "Final energies are single points by PySCF, in the def2-TZVPD basis with density fitting, in SMD's continuum of water at 25 °C, with SMD18's radii for Br and I and at least 2 Å for each metal. Elements past Kr have def2's scalar-relativistic core potentials, and there is no other relativity, no spin–orbit coupling and no counterpoise correction. The second continuum is C-PCM, with 1.2 times the van der Waals radii (1.32 Å for H, and at least 2.4 Å for metals) and no surface tensions. The values in a vacuum are on the same structures. There most ions with two or more negative charges don't bind their last electrons, which only the basis holds in. CCSD(T) is a composite estimate of its basis limit in a vacuum, with ωB97M-V's solvation energy added: Hartree–Fock in quadruple zeta, MP2's correlation extrapolated from triple and quadruple zeta (both by PySCF), and Psi4's DLPNO-CCSD(T) less its local MP2 in triple zeta, with its normal cut-offs, but for a tight one on pairs and looser ones on triples. The bases are jun-cc-pV(n+d)Z for H, B to F and Al to Cl, cc-pwCVnZ for the d block, and aug-cc-pwCVnZ less its highest diffuse shell for the heavier p block, with core potentials from Cu on. The d block's outer cores and the heavier p block's d shells are correlated, and other cores are frozen. On 14 small reactions of ours, the local approximation was 0.014 eV (0.6% of their mean size) from canonical CCSD(T) on average, and at most 0.04 eV (3%), and bound every complex a little too weakly. The local approximation can err more for a metal's oxo ions than for other species. On seven such reactions it was within 0.04 eV of canonical CCSD(T) for four, and off by 1.0, 2.2 and 2.3 powers of ten for the rest, the last being for HMnO₄'s pKa with no outer waters, which it puts at −2.0 against the canonical −4.3 (about 50% off).", "water": "With outer waters, a water molecule's chemical potential is the step from (H₂O)₁₂ to (H₂O)₁₃, by the means of about 16 searches of each. Without them, it's that of one molecule in the continuum, at 55.34 mol/L.", "properties": "Charges, spins and Wiberg's bond orders are of ωB97M-V's orbitals in SMD, in intrinsic atomic orbitals that are built on the free atoms' Hartree–Fock orbitals. The frontier levels are that calculation's too, where the lowest empty one is often a diffuse state, and the dipole is about the centre of mass.", "tests": "Of 464 species that were searched again with twice the starts, 13 came out over 14 kJ/mol lower with outer waters, which is 2.5 powers of ten in a constant, and 13 as much higher. The largest fall was 25 kJ/mol. Of 925 searches of outer waters on ions that had several, 1 ended over 25 kJ/mol above their middle one, or the lower of two. Such a stray is left out, but wouldn't be noticed in a complex with a ligand, which nearly always has only one. In 189 reactions with no outer waters, ωB97M-V/def2-QZVPPD was 2.9 kJ/mol from the main method on average (4.2% of their free energies' mean size). In 189 reactions with no outer waters, ωB97M-V by Psi4 was 0.9 kJ/mol from the main method on average (1.3% of their free energies' mean size).", "runs": "The runs below include those on rival forms, whose warnings needn't apply to the forms that are used."}, "results": [{"model": "with 12 outer waters", "equation": "[WO₃(OH)]⁻ + C₄H₆O₆ ⇌ [WO₂(C₄H₄O₆)(OH)]⁻ + H₂O", "known_error": "We found too few measured constants of this sort to check it. As a rough guide, this is the check of our binding constants. Against 553 binding constants that were measured, or follow from measured constants, ωB97M-V's values with 12 outer waters were 2.5 powers of ten off on average (50% of their mean size), with a mean error of +1.8.", "scatter": "Independent searches of one solute's outer waters scatter by about 6 kJ/mol, which here is a standard deviation of about 1.4 in the value.", "log₁₀ K of exchange": {"ωB97M-V": 8.0, "PBE0-D3(BJ)": 5.2, "r²SCAN-D4": 7.5, "CCSD(T)": 7.1}, "agreement": "The 4 methods agree in sign, and span 2.8, or 35% of ωB97M-V's value. They share the structures and the model of the water, whose errors aren't in that spread."}, {"model": "with no outer waters", "equation": "[WO₃(OH)]⁻ + C₄H₆O₆ ⇌ [WO₂(C₄H₄O₆)(OH)]⁻ + H₂O", "known_error": "We found too few measured constants of this sort to check it. As a rough guide, this is the check of our binding constants. Against 553 binding constants that were measured, or follow from measured constants, ωB97M-V's values with no outer waters were 9.3 powers of ten off on average (185% of their mean size), with a mean error of +9.3.", "log₁₀ K of exchange": {"ωB97M-V": 7.0, "PBE0-D3(BJ)": 5.7, "r²SCAN-D4": 7.3, "LC-ωPBE-D3(BJ)": 7.4, "CCSD(T)": 6.0}, "agreement": "The 5 methods agree in sign, and span 1.7, or 24% of ωB97M-V's value. They share the structures and the model of the water, whose errors aren't in that spread.", "in_another_continuum": {"ωB97M-V in C-PCM": 9.8}}], "free_energy's_parts_kJ_per_mol": {"ωB97M-V energy in a vacuum": -119.9, "ωB97M-V SMD solvation": 55.6, "B3LYP-D4 nuclear motion, with spin and symmetry": 24.5, "total with no outer waters": -39.7, "ωB97M-V change to the model with outer waters": -6.2, "total with 12 outer waters": -45.9}, "species": [{"species": "[WO₃(OH)]⁻", "spin": "singlet", "coordination_number": 4, "shape": "tetrahedral", "bonds_to_the_centre": [{"donor": "O", "B3LYP-D4_lengths_Å": [1.763, 1.764, 1.764], "ωB97M-V_bond_orders": [1.48, 1.46, 1.46]}, {"donor": "OH", "B3LYP-D4_lengths_Å": [1.92], "ωB97M-V_bond_orders": [0.77]}], "ωB97M-V_charges_e": {"W": 2.06, "O, on average": -0.88, "OH": -0.44}, "most_positive_proton": {"on": "O", "ωB97M-V_charge_e": 0.421, "B3LYP-D4_bond_length_Å": 0.972}, "ωB97M-V_levels_eV": {"highest filled": -10.281, "lowest empty": 0.87}, "ωB97M-V_dipole_D": 5.67, "ωB97M-V_SMD_solvation_energy_kJ_per_mol": -296.2, "CCSD_T1_diagnostic": 0.0234, "B3LYP-D4_zero_point_energy_kJ_per_mol": 54.7, "symmetry_number": 3, "searched": {"relaxations by the learned potential": 528, "constitutions ranked by DFT": 26, "forms that DFT began to relax": 17}, "other_forms": [{"form": "[WO₂(OH)₃]⁻", "spin": "singlet", "shape": "trigonal bipyramidal", "donors": {"O": 2, "OH": 3}, "free_energy_above_it_with_no_outer_waters_kJ_per_mol": {"ωB97M-V": 18.7, "PBE0-D3(BJ)": 23.8, "r²SCAN-D4": 16.5, "LC-ωPBE-D3(BJ)": 19.2}}, {"form": "[WO₂(OH)₃(H₂O)]⁻", "spin": "singlet", "shape": "octahedral", "donors": {"O": 2, "OH": 3, "H₂O": 1}, "free_energy_above_it_with_no_outer_waters_kJ_per_mol": {"ωB97M-V": 30.1, "PBE0-D3(BJ)": 40.4, "r²SCAN-D4": 26.9, "LC-ωPBE-D3(BJ)": 34.2}}], "forms_compared_with_outer_waters": {"about": "Each is from its own search, and as DFT left it. Their free energies are by ωB97M-V and the learned potential's vibrations, and are unsure by about 10 kJ/mol. ", "forms": [{"form": "[WO₃(OH)]⁻", "spin": "singlet", "shape": "tetrahedral", "donors": {"O": 3, "OH": 1}, "free_energy_kJ_per_mol": 0}, {"form": "[WO₂(OH)₃(H₂O)]⁻", "spin": "singlet", "shape": "octahedral", "donors": {"O": 2, "OH": 3, "H₂O": 1}, "free_energy_kJ_per_mol": 12}]}, "its_clusters_with_outer_waters": [{"hydrogen_bonds_given_to_the_outer_waters": 1, "hydrogen_bonds_taken_from_them": 6, "ωB97M-V_charge_on_them_e": -0.22, "B3LYP-D4_bonds_to_the_centre_Å": {"O": [1.767, 1.769, 1.77], "OH": [1.892]}, "ωB97M-V_chemical_potential_less_that_with_no_outer_waters_kJ_per_mol": 5.7}, {"hydrogen_bonds_given_to_the_outer_waters": 1, "hydrogen_bonds_taken_from_them": 7, "ωB97M-V_charge_on_them_e": -0.25, "B3LYP-D4_bonds_to_the_centre_Å": {"O": [1.768, 1.771, 1.773], "OH": [1.878]}, "ωB97M-V_chemical_potential_less_that_with_no_outer_waters_kJ_per_mol": -3.4}]}, {"species": "C₄H₆O₆", "spin": "singlet", "the_ligands'_movable_protons_are_on": {"carboxyl O": 2, "alcohol O": 2}, "most_positive_proton": {"on": "O", "ωB97M-V_charge_e": 0.438, "B3LYP-D4_bond_length_Å": 0.977}, "ωB97M-V_most_negative_donor's_charge_e": -0.63, "ωB97M-V_levels_eV": {"highest filled": -10.452, "lowest empty": 0.773}, "ωB97M-V_dipole_D": 5.71, "ωB97M-V_SMD_solvation_energy_kJ_per_mol": -78.4, "CCSD_T1_diagnostic": 0.0147, "B3LYP-D4_zero_point_energy_kJ_per_mol": 299.2, "symmetry_number": 1, "searched": {"relaxations by the learned potential": 220, "constitutions ranked by DFT": 1, "forms that DFT began to relax": 5}, "its_clusters_with_outer_waters": [{"hydrogen_bonds_given_to_the_outer_waters": 3, "hydrogen_bonds_taken_from_them": 6, "ωB97M-V_charge_on_them_e": 0.05, "ωB97M-V_chemical_potential_less_that_with_no_outer_waters_kJ_per_mol": 4.9}, {"hydrogen_bonds_given_to_the_outer_waters": 4, "hydrogen_bonds_taken_from_them": 5, "ωB97M-V_charge_on_them_e": 0.13, "ωB97M-V_chemical_potential_less_that_with_no_outer_waters_kJ_per_mol": 5.6}, {"hydrogen_bonds_given_to_the_outer_waters": 3, "hydrogen_bonds_taken_from_them": 4, "ωB97M-V_charge_on_them_e": 0.14, "ωB97M-V_chemical_potential_less_that_with_no_outer_waters_kJ_per_mol": -3.9}]}, {"species": "[WO₂(C₄H₄O₆)(OH)]⁻", "spin": "singlet", "coordination_number": 6, "shape": "distorted octahedral", "opposite_each_other": ["O and carboxyl O of C₄H₄O₆", "O and carboxyl O of C₄H₄O₆"], "bonds_to_the_centre": [{"donor": "alcohol O of C₄H₄O₆", "B3LYP-D4_lengths_Å": [1.958], "ωB97M-V_bond_orders": [0.7]}, {"donor": "carboxyl O of C₄H₄O₆", "B3LYP-D4_lengths_Å": [2.197, 2.554], "ωB97M-V_bond_orders": [0.33, 0.12]}, {"donor": "O", "B3LYP-D4_lengths_Å": [1.738, 1.746], "ωB97M-V_bond_orders": [1.63, 1.61]}, {"donor": "OH", "B3LYP-D4_lengths_Å": [1.927], "ωB97M-V_bond_orders": [0.79]}], "ωB97M-V_charges_e": {"W": 2.04, "C₄H₄O₆": -1.12, "OH": -0.42, "O, on average": -0.75}, "the_ligands'_movable_protons_are_on": {"alcohol O": 1, "carboxyl O": 1}, "most_positive_proton": {"on": "O", "ωB97M-V_charge_e": 0.436, "B3LYP-D4_bond_length_Å": 0.98}, "ωB97M-V_levels_eV": {"highest filled": -9.93, "lowest empty": 0.852}, "ωB97M-V_dipole_D": 8.99, "ωB97M-V_SMD_solvation_energy_kJ_per_mol": -288.2, "CCSD_T1_diagnostic": 0.0198, "B3LYP-D4_zero_point_energy_kJ_per_mol": 294.9, "symmetry_number": 1, "searched": {"relaxations by the learned potential": 528, "constitutions ranked by DFT": 64, "forms that DFT began to relax": 18}, "other_forms": [{"form": "[WO₂(C₄H₄O₆)(OH)]⁻", "spin": "singlet", "shape": "trigonal bipyramidal", "donors": {"carboxyl O of C₄H₄O₆": 1, "alcohol O of C₄H₄O₆": 1, "OH": 1, "O": 2}, "the_ligands'_movable_protons_are_on": {"alcohol O": 1, "carboxyl O": 1}, "free_energy_above_it_with_no_outer_waters_kJ_per_mol": {"ωB97M-V": 1.5, "PBE0-D3(BJ)": -1.5, "r²SCAN-D4": 3.3, "LC-ωPBE-D3(BJ)": -0.2}}, {"form": "[WO(C₄H₃O₆)(OH)₂]⁻", "spin": "singlet", "shape": "octahedral", "donors": {"carboxyl O of C₄H₃O₆": 1, "alcohol O of C₄H₃O₆": 2, "OH": 2, "O": 1}, "the_ligands'_movable_protons_are_on": {"carboxyl O": 1}, "free_energy_above_it_with_no_outer_waters_kJ_per_mol": {"ωB97M-V": 3.4, "PBE0-D3(BJ)": 2.9, "r²SCAN-D4": -2.4, "LC-ωPBE-D3(BJ)": 2.2}}], "B3LYP-D4_harmonic_wavenumbers_cm⁻¹": "61 67 89 100 136 154 174 203 227 240 251 265 283 296 347 352 396 420 471 545 558 564 612 630 654 717 748 758 834 861 876 948 972 1067 1111 1141 1214 1230 1265 1307 1322 1368 1392 1403 1674 1746 3074 3087 3621 3679 3786", "B3LYP-D4_atoms_Å": "W 0.000 0.000 0.000; O 1.579 -1.196 0.951; C 1.868 -0.917 2.175; O 2.806 -1.393 2.822; C 0.966 0.172 2.769; O -0.121 0.380 1.917; C 1.771 1.485 2.923; O 2.758 1.430 3.925; C 2.366 1.936 1.585; O 1.873 1.664 0.498; O 3.458 2.668 1.652; H 0.626 -0.129 3.773; H 1.053 2.272 3.209; O 1.163 -0.283 -1.510; O -0.799 1.436 -0.590; O -1.181 -1.263 -0.170; H 3.260 0.598 3.835; H 3.752 2.739 2.585; H 1.853 -0.960 -1.414", "forms_compared_with_outer_waters": {"about": "Each is from its own search, and as DFT left it. Their free energies are by ωB97M-V and the learned potential's vibrations, and are unsure by about 10 kJ/mol. ", "forms": [{"form": "[WO₂(C₄H₄O₆)(OH)]⁻", "spin": "singlet", "shape": "octahedral", "donors": {"carboxyl O of C₄H₄O₆": 2, "alcohol O of C₄H₄O₆": 1, "OH": 1, "O": 2}, "the_ligands'_movable_protons_are_on": {"alcohol O": 1, "carboxyl O": 1}, "free_energy_kJ_per_mol": 0}, {"form": "[WO₂(C₄H₄O₆)(OH)]⁻", "spin": "singlet", "shape": "trigonal bipyramidal", "donors": {"carboxyl O of C₄H₄O₆": 1, "alcohol O of C₄H₄O₆": 1, "OH": 1, "O": 2}, "the_ligands'_movable_protons_are_on": {"alcohol O": 1, "carboxyl O": 1}, "free_energy_kJ_per_mol": 2}]}, "its_clusters_with_outer_waters": [{"hydrogen_bonds_given_to_the_outer_waters": 3, "hydrogen_bonds_taken_from_them": 8, "ωB97M-V_charge_on_them_e": -0.06, "B3LYP-D4_bonds_to_the_centre_Å": {"alcohol O of C₄H₄O₆": [1.958], "carboxyl O of C₄H₄O₆": [2.18, 2.485], "O": [1.746, 1.754], "OH": [1.903]}, "ωB97M-V_chemical_potential_less_that_with_no_outer_waters_kJ_per_mol": -11.9}], "the_first_cluster's_B3LYP-D4_atoms_Å": "W 0.000 0.000 0.000; O 1.024 -1.721 0.861; C 1.674 -1.514 1.947; O 2.443 -2.340 2.462; C 1.402 -0.131 2.567; O 0.311 0.425 1.886; C 2.574 0.885 2.478; O 3.612 0.684 3.399; C 3.071 1.019 1.035; O 2.421 0.555 0.090; O 4.195 1.623 0.806; H 1.167 -0.264 3.635; H 2.116 1.858 2.721; O 0.640 -0.766 -1.620; O -0.181 1.662 -0.529; O -1.636 -0.604 0.079; H 4.184 -0.087 3.146; H 4.552 2.207 1.603; H 1.287 -1.537 -1.678; O -3.786 1.037 -0.619; H -3.046 0.442 -0.368; H -4.582 0.504 -0.477; O 4.893 3.210 2.624; H 4.770 2.696 3.440; H 4.077 3.784 2.558; O 5.029 -1.490 2.682; H 4.181 -1.988 2.704; H 5.578 -1.870 3.385; O 5.684 -2.223 0.044; H 5.271 -1.567 -0.559; H 5.555 -1.866 0.949; O 1.521 3.858 -0.116; H 0.888 3.109 -0.179; H 2.242 3.603 -0.739; O 2.453 -2.636 -1.972; H 3.182 -1.985 -2.065; H 2.705 -3.149 -1.165; O 1.872 1.176 -3.239; H 1.429 0.507 -2.669; H 2.414 0.653 -3.849; O 3.464 -3.906 0.282; H 3.037 -3.486 1.058; H 4.309 -3.405 0.187; O 3.511 2.924 -1.833; H 3.965 2.418 -1.138; H 2.964 2.258 -2.316; O 2.635 4.628 2.246; H 1.985 4.479 2.949; H 2.199 4.300 1.415; O 2.770 0.414 6.042; H 3.415 0.902 6.574; H 3.082 0.518 5.116; O 4.292 -0.566 -1.738; H 3.646 -0.013 -1.253; H 4.681 0.014 -2.410"}], "run_times": ["a search by a learned potential (OrbMol-v2, with a cheap continuum), with single points by B3LYP-D4 in C-PCM water in PySCF, 2 runs (3 to 15 atoms): 18 to 55 s each on 8 vCPUs (AMD EPYC, Intel Xeon).", "relaxation of the likeliest forms by B3LYP-D4 in C-PCM water, in PySCF, 2 runs (3 to 9 atoms): 17 to 151 s each on 4 vCPUs (AMD EPYC).", "a search by a learned potential (OrbMol-v2, with a cheap continuum), with single points and forces by B3LYP-D4 in C-PCM water in PySCF (15 atoms): 215 s on 8 vCPUs (Intel Xeon).", "relaxation of the likeliest forms by B3LYP-D4 in C-PCM water, in PySCF, 5 runs (12 to 22 atoms): 144 to 976 s each on 8 vCPUs (AMD EPYC, Intel Xeon).", "a search by a learned potential (OrbMol-v2, with a cheap continuum and a closed-shell stand-in for the centre), with single points by B3LYP-D4 in C-PCM water in PySCF (15 atoms): 76 s on 8 vCPUs (AMD EPYC).", "a search by a learned potential (OrbMol-v2, with a cheap continuum and a closed-shell stand-in for the centre), with single points and forces by B3LYP-D4 in C-PCM water in PySCF (15 atoms): 191 s on 8 vCPUs (AMD EPYC).", "vibrations by B3LYP-D4 in C-PCM water, in PySCF, 4 runs (3 to 12 atoms): 5 to 345 s each on 4 vCPUs (AMD EPYC).", "def2-TZVPD single points in PySCF, in four functionals in SMD water, and in ωB97M-V also in C-PCM and a vacuum, 14 runs (3 to 19 atoms): 11 to 1,249 s each on 4 vCPUs (AMD EPYC, Intel Xeon).", "a search for forms with more bound waters by a learned potential (OrbMol-v2, with a cheap continuum), with single points by B3LYP-D4 in C-PCM water in PySCF, 2 runs (15 to 22 atoms): 35 to 73 s each on 8 vCPUs (AMD EPYC).", "a search of outer waters by a learned potential (OrbMol-v2, with a cheap continuum), 9 runs (42 to 55 atoms): 516 to 1,247 s each on 32 vCPUs (AMD EPYC, Intel Xeon).", "relaxation with outer waters by B3LYP-D4 in C-PCM water, in PySCF, 15 runs (42 to 55 atoms): 500 to 1,870 s each on 16 vCPUs (AMD EPYC, Intel Xeon).", "a search of outer waters by a learned potential (OrbMol-v2, with a cheap continuum), with a closed-shell stand-in for the centre, 6 runs (42 to 55 atoms): 504 to 1,957 s each on 32 vCPUs (AMD EPYC, Intel Xeon).", "def2-TZVPD single points in PySCF, in three functionals in SMD water, 7 runs (42 to 52 atoms): 573 to 1,186 s each on 16 vCPUs (AMD EPYC, Intel Xeon).", "vibrations with outer waters by B3LYP-D4 in C-PCM water, in PySCF, 11 runs (42 to 55 atoms): 1,365 to 2,897 s each on 32 vCPUs (AMD EPYC, Intel Xeon).", "a search by a learned potential (OrbMol-v2, with a cheap continuum), with single points by B3LYP-D4 in C-PCM water in PySCF (16 atoms): 230 s on 16 vCPUs (AMD EPYC).", "vibrations by B3LYP-D4 in C-PCM water, in PySCF, 4 runs (16 to 19 atoms): 182 to 742 s each on 16 vCPUs (AMD EPYC, Intel Xeon).", "a search by a learned potential (OrbMol-v2, with a cheap continuum), with single points and forces by B3LYP-D4 in C-PCM water in PySCF (28 atoms): 786 s on 16 vCPUs (AMD EPYC).", "relaxation of the likeliest forms by B3LYP-D4 in C-PCM water, in PySCF (25 atoms): 702 s on 16 vCPUs (Intel Xeon).", "a search by a learned potential (OrbMol-v2, with a cheap continuum and a closed-shell stand-in for the centre), with single points and forces by B3LYP-D4 in C-PCM water in PySCF (28 atoms): 784 s on 16 vCPUs (AMD EPYC).", "def2-TZVPD single points in PySCF, in four functionals in SMD water, and in ωB97M-V also in C-PCM and a vacuum, 3 runs (22 to 25 atoms): 669 to 1,119 s each on 8 vCPUs (AMD EPYC, Intel Xeon).", "def2-TZVPD single points in PySCF, in three functionals in SMD water, 2 runs (55 atoms): 936 to 1,372 s each on 32 vCPUs (AMD EPYC, Intel Xeon)."]}